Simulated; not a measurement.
{"formula": "CaIrSn", "space_group": "P4/nmm", "property": "Mössbauer parameters", "of": {"nucleus": "193Ir"}, "method": {"name": "r²SCAN+rVV10", "program": "dft", "known_error": "These runs use's own PAW data, which differ from the ground state's."}, "notes": ["Spin–orbit coupling is left out, which can move the gradients at and beside Ir and Sn. In our tests it moved some heavy elements' by next to nothing, and Bi's in Bi₂Se₃ by over half."], "caution": "The crystal's structure or ground state is in some doubt; see the notes after the results.", "values": {"sites": {"Ir": {"isomer_shift_mm_per_s": -0.58, "quadrupole_splitting_mm_per_s": 0.35, "Vzz_1e21_V_per_m2": 2.28, "asymmetry": 0, "Vzz_axis": "along c"}}}, "structure": {"origin_choice": 2, "cell": {"a": 4.4, "c": 7.059}, "sites": [["Ca", "2c", 0.25, 0.25, 0.3074], ["Ir", "2a", 0.75, 0.25, 0], ["Sn", "2c", 0.25, 0.25, 0.7835]], "relaxed_in": "r²SCAN+rVV10", "starting_structure": "a guess, made by putting other elements into a known structure and scaling its cell"}, "ground_state": {"method": "r²SCAN+rVV10", "program": "dft", "energy_above_hull_meV_per_atom": 28, "magnetic_order": "none"}, "notes_on_the_results": {"notes": ["The parameters are for atoms at rest. Velocities are for the γ ray of 73 keV. The splitting has the sign of eQVzz, for the ground level's tabulated quadrupole moment Q of +751 mb (Stone, IAEA, INDC(NDS)-0833, 2021).", "By Löwdin's projections in the DFT code, Ir's d orbitals hold 8.18 electrons, and dxy + dx²−y² − (dxz + dyz)/2 − dz² is −0.17, with z along the axis of Vzz. These counts move charge from anions to cations, so they compare only between sites with like neighbours, and to about 0.03 electron. A positive imbalance makes Vzz more positive, but uneven p orbitals, which aren't counted, often outweigh it.", "The isomer shift is against Ir metal, from the density at the nucleus by a straight line that is fitted to the measured shifts of 7 sites. So few sites make the known error itself unsure, and five of them are complex ions, which we calculated in salts of our own choice.", "The remaining notes are on the crystal's structure and ground state.", "The crystal's relaxation moved far from the starting structure.", "The crystal's strongest bonds, judged by their lengths, formed layers before its relaxation, and now form a three-dimensional network.", "The crystal lies 28 meV per atom above another structure of this formula, one from OQMD in space group Pnma."]}, "run_times": {"this_property": ["r²SCAN+rVV10 single point with electric field gradients (6 atoms, 2,704 k-points): 81 s on 4 vCPUs (Intel Xeon).", "r²SCAN+rVV10 single point with electric field gradients on a coarser k-mesh as a check (6 atoms, 1,400 k-points): 33 s on 4 vCPUs (Intel Xeon).", "r²SCAN+rVV10 single point (6 atoms, 640 k-points): 21 s on 4 vCPUs (Intel Xeon).", "Together these used 9.0 vCPU-minutes."]}}